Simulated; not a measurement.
{"formula": "Ca2AgBiSe4", "space_group": "P2/m", "property": "band gap under pressure", "method": {"name": "r²SCAN+rVV10, from cells of slightly less and more volume with the shape and atoms relaxed, at 0 K", "program": "dft", "known_error": "In our tests of r²SCAN on nine mostly stiff crystals without moments, the gap's dE/d ln V was on average 1.0 eV from the measured one and its dE/dP 7 meV per GPa, though a soft crystal's error per GPa can be many times that."}, "notes": ["The remaining notes are on the crystal's structure and ground state.", "The ground state's two gaps alone don't show whether spin–orbit coupling has inverted the bands.", "r²SCAN+rVV10 puts Cu's and Ag's filled d levels too high, so such a compound's gap is typically 0.6 to 1.1 eV too narrow, and can close.", "With spin–orbit coupling a gap in r²SCAN+rVV10 is usually too narrow, unless the bands are inverted, so it needn't be nearer the real one than the gap without."], "caution": "Some of these results are doubtful; see the notes after them.", "structure": {"cell": {"a": 7.149, "b": 4.179, "c": 7.216, "beta": 109.54}, "sites": [["Ag", "1a", 0, 0, 0], ["Ca", "1e", 0.5, 0.5, 0], ["Ca", "1g", 0.5, 0, 0.5], ["Bi", "1f", 0, 0.5, 0.5], ["Se", "2m", 0.2492, 0, 0.7495], ["Se", "2n", 0.2464, 0.5, 0.2488]], "relaxed_in": "r²SCAN+rVV10", "starting_structure": "a calculated one from the Alexandria database"}, "values": {"gap_slope_with_pressure_meV_per_GPa": 10.9, "gap_slope_with_log_volume_eV": -0.64, "least_direct_gap_slope_with_log_volume_eV": -0.75, "hydrostatic_bulk_modulus_GPa": 58.6}, "ground_state": {"method": "r²SCAN+rVV10", "program": "dft", "energy_above_hull_meV_per_atom": 81, "band_gap_eV": 1.11, "band_gap_with_spin_orbit_eV": 0.59, "magnetic_order": "none"}, "notes_on_the_results": {"notes": ["With 2% less and more volume (steps of 0.02 in ln V), and the shape and atoms relaxed, the pressure changes by +1.22 and −1.12 GPa, which is a bulk modulus of 58.6 GPa. Each 1% of volume changes a by 0.31%, b by 0.33% and c by 0.35%, and the angles too.", "The r²SCAN+rVV10 gap changes by +13 meV when squeezed and by −13 meV when stretched, so dE/d ln V is −0.64 eV and dE/dP is 10.9 meV per GPa.", "The least direct gap changes by +15 meV when squeezed and by −15 meV when stretched, so its dE/d ln V is −0.75 eV and its dE/dP is 12.8 meV per GPa.", "A slope of under 1 eV in the volume is within the method's error, so even its sign is unsure.", "Spin–orbit coupling may invert the bands, and these values, which leave it out, could then be far off."]}, "run_times": {"this_property": ["r²SCAN+rVV10 relaxation in a fixed cell, 7 runs (8 atoms, 200 k-points): from 9 s (1 step) to 20 s (4 steps) on 16 vCPUs (AMD EPYC), summing to 1.7 min.", "r²SCAN+rVV10 single point with band energies, 3 runs (8 atoms, bands at 55 k-points): from 14 s (54 k-points) to 15 s (48 k-points) on 4 vCPUs, summing to 43 s.", "Together these used 30 vCPU-minutes."]}}